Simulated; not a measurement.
{"formula": "Li2PdRhF8", "space_group": "Cmmm", "property": "Bader charges", "method": {"name": "r²SCAN, with Bader's analysis of the density", "program": "our DFT code", "known_error": "In our tests on over 100 crystals, our DFT code's and VASP's mean charges of an element differed by 0.01 e in the median, and by about 0.3 e at most, in perchlorates, where our DFT code's match a calculation with all the electrons."}, "notes": ["Sites are numbered by element in the order of the structure's list, and are given only where an element's atoms differ by 0.05 e or more.", "A Bader charge is not an oxidation state: in a salt it's usually smaller, and in an alloy it also counts how the atoms share the space.", "Our own script averages the atoms' charges, and gives any maximum of the density on a bond between two like atoms of a non-metal or metalloid to those atoms.", "The remaining notes are on the crystal's structure and ground state.", "r²SCAN can choose the wrong magnetic order, or give one to a crystal that really has none."], "caution": "The crystal's structure or ground state is in some doubt; see the notes after the results.", "values": {"mean_charges_e": {"Li": 0.93, "Pd": 1.6, "Rh": 1.73, "F": -0.65}, "charges_of_unlike_sites_e": {"F1": -0.65, "F2": -0.7, "F3": -0.61}, "mean_basin_volumes_Å3": {"Li": 3.0, "Pd": 12.7, "Rh": 11.7, "F": 13.1}}, "structure": {"cell": {"a": 6.417, "b": 6.657, "c": 6.343}, "sites": [["Li", "4k", 0, 0, 0.2624], ["Pd", "2b", 0.5, 0, 0], ["Rh", "2c", 0.5, 0, 0.5], ["F", "4g", 0.1983, 0, 0], ["F", "4h", 0.1949, 0, 0.5], ["F", "8n", 0, 0.3069, 0.2628]], "relaxed_in": "r²SCAN", "starting_structure": "a calculated one from the Alexandria database"}, "ground_state": {"method": "r²SCAN", "program": "our DFT code", "energy_above_hull_meV_per_atom": 16, "magnetic_order": "ferromagnetic", "kind_of_order_is_decided_in_this_method": false}, "notes_on_the_results": {"notes": ["The remaining notes are on the crystal's structure and ground state.", "The magnetic order is undecided, since the lowest states are too close to rank with confidence.", "The gap depends on the order: in r²SCAN and on the same k-points, another state, with opposed spins and no net moment, has a gap that is 0.06 eV wider.", "Without a U, the gap in r²SCAN of a compound with moments on an open d shell can be several times too narrow."]}, "run_times": {"this_property": ["Our DFT code, r²SCAN single point with Bader charges (12 atoms, 256 k-points, spin-polarised): 30 s on 4 vCPUs (Intel Xeon)."]}}